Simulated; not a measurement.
{"material": "amorphous Dy₀.₆Ga₀.₄O₁.₅ on 4H-SiC", "family": "amorphous insulators on GaN and silicon carbide", "design": {"channel": "4H-SiC", "host": "Dy", "guest": "Ga", "share": 0.4, "nitrogen": 0}, "what": "one cell of amorphous Dy₀.₆Ga₀.₄O₁.₅", "formula": "Dy25Ga17O63", "method": "Quenched from the melt with the learned potential PET-MAD, which also gave the vibrations, and relaxed with its cell in r²SCAN (our DFT code). The gap with vibrations is from one snapshot, so its difference from the gap at rest is noisy. A gap is at Γ. It passes over one filled level for every 20 anions, and up to as many empty ones that are spread over fewer than ten atoms. The optical permittivity is from r²SCAN in VASP.", "check_against_measurements": {"summary": "Barriers for holes were compared with 18 photoemission values from three groups, mostly of simple oxides on GaN. A change of insulator within one group's values was 0.63 eV off, against 1.03 eV for predicting no change, but among the metal oxides alone it was hardly better than predicting no change. Barriers for electrons failed the same check (1.6 eV off, no better than no change), and oxynitrides, the interface's own dipole and the other properties are unchecked.", "properties": {"barrier for holes": {"bar": "missed, with an error in a change of 0.63 eV, where 0.5 was allowed and predicting no change gives 1.03", "least_change_taken_as_resolved": "0.65 eV"}}, "failed": {"barrier for electrons": "an error in a change of 1.63 eV, against a bar of 0.50 and 1.60 for predicting no change"}}, "known_limit": "Against 12 measured cases on GaN and SiC, ten of this method's conduction edges were within about 0.8 eV, as often high as low. MgO's was about 3 eV too low, and that of an oxide of Al and Ti 1.5 eV too high. So a change in the barrier for electrons between insulators was no better than predicting none. Where our DFT code holds a lanthanide's 4f shell in the core, it uses pslibrary's PAW files with an added f projector. That projector was set by agreement with VASP, so a repeat in VASP isn't wholly independent.", "caveats": ["The learned potential treated Dy as Y. DFT has Dy with its 4f shell in the core, so the edges leave out any 4f levels.", "By our own rule, a cell is partly crystallised if its cations' strongest Bragg peak is over half a perfect crystal's. Glassy ones have 0.15 to 0.4 of it, and some lie between.", "The hybrid's gaps of these glasses can miss those of real films by about 2 eV either way. Silica's is 9.9 eV against a measured 8.9 (Afanas'ev and Stesmans, 2000), and MgO's barriers on GaN are 2.3 eV for holes and 0.1 for electrons, against a measured 1.2 and 2.8 (Supardan and colleagues, 2019)."], "quench_ps": 14.1, "partly_crystallised": false, "density_g_cm3": 7.363, "optical_permittivity_zz": 3.721, "gap_ev": {"r2scan": 3.611, "hse06": 4.649, "dielectric_dependent_pbe0": 5.564, "dielectric_dependent_pbe0_with_vibrations": 5.213}, "cations": {"Dy": {"anions_around": 6.8, "median_bond_angstrom": 2.319}, "Ga": {"anions_around": 4.353, "median_bond_angstrom": 1.875}}, "largest_force_left_ev_angstrom": 0.04, "structure_from_learned_potential": {"lattice_angstrom": [[11.289, 0.0, 0.0], [0.0, 11.289, 0.0], [0.0, 0.0, 11.289]], "sites_fractional": [["O", 0.6489, 0.2119, 0.5803], ["O", 0.6659, 0.3455, 0.9844], ["O", 0.0844, 0.18, 0.2831], ["O", 0.8838, 0.2807, 0.9303], ["O", 0.2176, 0.3239, 0.1492], ["O", 0.7437, 0.5921, 0.1079], ["Ga", 0.7087, 0.0816, 0.6579], ["Ga", 0.5186, 0.4446, 0.3941], ["Dy", 0.0313, 0.0254, 0.1797], ["O", 0.6169, 0.9501, 0.6911], ["Dy", 0.906, 0.0796, 0.9025], ["O", 0.4671, 0.8436, 0.2945], ["O", 0.6894, 0.444, 0.3977], ["Ga", 0.8248, 0.6206, 0.7611], ["Ga", 0.517, 0.3485, 0.9085], ["O", 0.9726, 0.6992, 0.7727], ["Dy", 0.8711, 0.7442, 0.0173], ["Ga", 0.7625, 0.9976, 0.2011], ["O", 0.4916, 0.5683, 0.2848], ["O", 0.2901, 0.8945, 0.4771], ["Dy", 0.3758, 0.4601, 0.15], ["Dy", 0.4287, 0.9586, 0.0974], ["Dy", 0.6928, 0.6157, 0.5136], ["O", 0.6505, 0.0523, 0.3018], ["O", 0.7699, 0.7298, 0.6454], ["O", 0.5357, 0.2215, 0.8039], ["Dy", 0.9305, 0.4164, 0.517], ["O", 0.0314, 0.9939, 0.7789], ["O", 0.067, 0.0324, 0.5034], ["O", 0.305, 0.4273, 0.351], ["Dy", 0.1521, 0.7012, 0.6829], ["O", 0.8789, 0.581, 0.4334], ["O", 0.4937, 0.7556, 0.7956], ["O", 0.2803, 0.8382, 0.0483], ["Ga", 0.4587, 0.0821, 0.8485], ["O", 0.258, 0.2125, 0.5275], ["Dy", 0.6838, 0.2366, 0.3802], ["O", 0.0972, 0.8727, 0.2891], ["O", 0.7518, 0.3137, 0.219], ["Dy", 0.1679, 0.9379, 0.9233], ["O", 0.3767, 0.0632, 0.7066], ["O", 0.3281, 0.074, 0.953], ["O", 0.5116, 0.5554, 0.0321], ["Ga", 0.1701, 0.5522, 0.9425], ["Dy", 0.4321, 0.558, 0.702], ["Dy", 0.613, 0.7155, 0.1973], ["Dy", 0.3903, 0.6896, 0.4174], ["O", 0.0283, 0.8675, 0.0461], ["O", 0.8379, 0.1022, 0.0963], ["O", 0.5331, 0.7723, 0.5248], ["Ga", 0.921, 0.082, 0.4518], ["O", 0.486, 0.2841, 0.3931], ["Dy", 0.2788, 0.2296, 0.3346], ["Ga", 0.6651, 0.5447, 0.964], ["O", 0.344, 0.0644, 0.253], ["O", 0.7606, 0.8498, 0.141], ["O", 0.9465, 0.3856, 0.12], ["O", 0.2304, 0.8694, 0.7435], ["O", 0.7142, 0.6934, 0.8847], ["O", 0.0368, 0.7921, 0.5369], ["O", 0.1101, 0.4068, 0.9092], ["O", 0.3838, 0.3399, 0.991], ["Dy", 0.4203, 0.8709, 0.652], ["Dy", 0.4562, 0.2122, 0.5982], ["O", 0.2657, 0.609, 0.8254], ["O", 0.8044, 0.9056, 0.8618], ["O", 0.949, 0.6734, 0.21], ["O", 0.8102, 0.9947, 0.5491], ["Ga", 0.0667, 0.3255, 0.2122], ["O", 0.3658, 0.3791, 0.6772], ["Dy", 0.8386, 0.4978, 0.2503], ["Ga", 0.3967, 0.9704, 0.3726], ["O", 0.1258, 0.4581, 0.5636], ["Ga", 0.1323, 0.89, 0.4453], ["O", 0.523, 0.8007, 0.0621], ["O", 0.8886, 0.9857, 0.318], ["O", 0.2634, 0.5903, 0.0748], ["Ga", 0.6392, 0.8535, 0.8421], ["Ga", 0.2157, 0.336, 0.6375], ["O", 0.029, 0.6068, 0.0018], ["O", 0.809, 0.1556, 0.7555], ["Dy", 0.1794, 0.0644, 0.6604], ["O", 0.8753, 0.2361, 0.4593], ["Dy", 0.2142, 0.245, 0.9546], ["O", 0.3187, 0.6779, 0.5965], ["O", 0.5815, 0.4717, 0.8148], ["O", 0.0866, 0.1033, 0.005], ["O", 0.5523, 0.9779, 0.9273], ["O", 0.0364, 0.4302, 0.3365], ["Dy", 0.4016, 0.7018, 0.9618], ["Dy", 0.9017, 0.868, 0.6897], ["Ga", 0.1706, 0.5045, 0.4004], ["Dy", 0.1324, 0.7223, 0.1604], ["O", 0.8086, 0.4801, 0.6566], ["Dy", 0.7443, 0.3367, 0.7876], ["Ga", 0.7938, 0.2705, 0.0725], ["O", 0.4858, 0.0305, 0.4926], ["O", 0.7198, 0.7536, 0.3697], ["O", 0.5069, 0.5363, 0.527], ["Ga", 0.959, 0.4388, 0.9632], ["Dy", 0.9153, 0.7653, 0.366], ["O", 0.162, 0.232, 0.7521], ["Dy", 0.6422, 0.9131, 0.4587], ["O", 0.8274, 0.5023, 0.887], ["O", 0.1999, 0.6542, 0.3463]]}, "structure_after_r2scan": {"lattice_angstrom": [[11.237, -0.303, -0.136], [-0.303, 11.116, 0.165], [-0.136, 0.165, 11.306]], "sites_fractional": [["O", 0.6495, 0.2326, 0.5843], ["O", 0.6652, 0.3466, 0.9828], ["O", 0.0711, 0.1695, 0.2891], ["O", 0.8768, 0.282, 0.9246], ["O", 0.2137, 0.3244, 0.1535], ["O", 0.7571, 0.5744, 0.1012], ["Ga", 0.7075, 0.0888, 0.6449], ["Ga", 0.514, 0.4407, 0.3969], ["Dy", 0.0183, 0.0181, 0.1726], ["O", 0.6097, 0.9648, 0.7049], ["Dy", 0.9137, 0.0872, 0.8879], ["O", 0.4402, 0.8525, 0.3176], ["O", 0.6828, 0.4327, 0.3915], ["Ga", 0.8294, 0.626, 0.7593], ["Ga", 0.5152, 0.3464, 0.9056], ["O", 0.9756, 0.714, 0.7799], ["Dy", 0.8854, 0.7309, 0.0112], ["Ga", 0.7518, 0.9856, 0.1792], ["O", 0.4954, 0.5667, 0.2855], ["O", 0.2744, 0.9413, 0.5013], ["Dy", 0.3802, 0.4613, 0.1505], ["Dy", 0.4391, 0.9689, 0.1219], ["Dy", 0.6986, 0.6048, 0.5135], ["O", 0.6226, 0.0338, 0.2545], ["O", 0.7747, 0.7303, 0.64], ["O", 0.5432, 0.222, 0.8062], ["Dy", 0.9266, 0.4075, 0.5228], ["O", 0.0396, 0.993, 0.7799], ["O", 0.0411, 0.0259, 0.5164], ["O", 0.3047, 0.435, 0.357], ["Dy", 0.154, 0.7044, 0.6879], ["O", 0.8797, 0.5709, 0.4311], ["O", 0.4974, 0.7573, 0.797], ["O", 0.2862, 0.8435, 0.0573], ["Ga", 0.4645, 0.0747, 0.8514], ["O", 0.2554, 0.2185, 0.5343], ["Dy", 0.6646, 0.2229, 0.376], ["O", 0.0903, 0.8755, 0.2939], ["O", 0.7415, 0.2956, 0.2155], ["Dy", 0.1748, 0.9412, 0.9286], ["O", 0.3826, 0.066, 0.7061], ["O", 0.3365, 0.0804, 0.9559], ["O", 0.521, 0.5689, 0.0362], ["Ga", 0.1789, 0.5519, 0.9465], ["Dy", 0.4355, 0.5706, 0.7064], ["Dy", 0.6305, 0.6888, 0.1849], ["Dy", 0.3947, 0.68, 0.4163], ["O", 0.0384, 0.8612, 0.0501], ["O", 0.8362, 0.0961, 0.0818], ["O", 0.5369, 0.7717, 0.5292], ["Ga", 0.9128, 0.0863, 0.4352], ["O", 0.4734, 0.2793, 0.3914], ["Dy", 0.27, 0.2328, 0.3408], ["Ga", 0.6683, 0.5411, 0.9581], ["O", 0.3385, 0.0764, 0.2595], ["O", 0.7797, 0.8352, 0.1338], ["O", 0.9418, 0.3749, 0.1189], ["O", 0.2372, 0.8695, 0.7523], ["O", 0.7183, 0.6979, 0.8853], ["O", 0.0356, 0.7854, 0.5374], ["O", 0.1103, 0.4055, 0.9091], ["O", 0.3884, 0.3462, 0.9949], ["Dy", 0.4266, 0.8755, 0.6506], ["Dy", 0.4571, 0.2241, 0.6054], ["O", 0.2731, 0.6121, 0.8282], ["O", 0.8101, 0.9163, 0.8478], ["O", 0.9546, 0.6623, 0.2098], ["O", 0.7882, 0.0005, 0.5328], ["Ga", 0.0622, 0.3187, 0.2139], ["O", 0.3679, 0.3819, 0.6929], ["Dy", 0.8407, 0.4797, 0.2524], ["Ga", 0.3875, 0.9865, 0.3865], ["O", 0.1245, 0.4543, 0.5671], ["Ga", 0.1236, 0.8991, 0.4494], ["O", 0.5209, 0.8052, 0.1001], ["O", 0.8692, 0.9816, 0.3114], ["O", 0.2725, 0.5951, 0.0791], ["Ga", 0.6469, 0.8598, 0.8402], ["Ga", 0.2163, 0.3369, 0.6457], ["O", 0.0397, 0.6015, 0.006], ["O", 0.8235, 0.1654, 0.7338], ["Dy", 0.1842, 0.0594, 0.6592], ["O", 0.8619, 0.2374, 0.4437], ["Dy", 0.2182, 0.2465, 0.9546], ["O", 0.319, 0.6875, 0.5944], ["O", 0.5824, 0.4773, 0.8147], ["O", 0.088, 0.1028, 0.0063], ["O", 0.5491, 0.9654, 0.9366], ["O", 0.0346, 0.4205, 0.3385], ["Dy", 0.4104, 0.7204, 0.9694], ["Dy", 0.9071, 0.8804, 0.6757], ["Ga", 0.1681, 0.5029, 0.4041], ["Dy", 0.1415, 0.7226, 0.1654], ["O", 0.809, 0.4812, 0.6545], ["Dy", 0.7395, 0.3342, 0.7829], ["Ga", 0.7895, 0.2638, 0.069], ["O", 0.5078, 0.0439, 0.4863], ["O", 0.7165, 0.7397, 0.3627], ["O", 0.5069, 0.5291, 0.5308], ["Ga", 0.9604, 0.4373, 0.9622], ["Dy", 0.9149, 0.7583, 0.3577], ["O", 0.164, 0.2252, 0.7588], ["Dy", 0.6346, 0.9041, 0.4278], ["O", 0.8323, 0.5075, 0.8835], ["O", 0.2001, 0.657, 0.3508]]}, "run_times": ["r²SCAN and HSE06 on the channel's crystal in our DFT code (8 atoms): 8 s on 16 vCPUs (Intel Xeon).", "melt, quench and vibrations of the glass with PET-MAD, 6 runs (105 atoms): 1,174 to 2,427 s each on 4 vCPUs (AMD EPYC, Intel Xeon).", "r²SCAN relaxation of the glass in our DFT code, 6 runs (105 atoms): 135 to 325 s each on 16 vCPUs (AMD EPYC, Intel Xeon).", "levels of the glass in our DFT code, once with HSE06 and twice with dielectric-dependent PBE0, 6 runs (105 atoms): 336 to 485 s each on 16 vCPUs (AMD EPYC, Intel Xeon).", "melt and quench of the insulator on the channel with PET-MAD, 10 runs (280 atoms): 1,109 to 2,265 s each on 16 vCPUs (AMD EPYC).", "r²SCAN relaxation of the stack in our DFT code, 10 runs (376 atoms): 251 to 474 s each on 16 vCPUs (AMD EPYC, Intel Xeon)."]}